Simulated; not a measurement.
{"formula": "CrSb", "space_group": "P6_3/mmc", "property": "magnetocrystalline anisotropy and orbital moments", "method": {"name": "r²SCAN with spin–orbit coupling, in the projected form, by second variation, summed by tetrahedra", "program": "dft", "known_error": "On 20 ferromagnetic metals in our tests, given their measured structures and orders, it had the measured easy direction for 16 and the anisotropy constant within a factor of two for 10, but another order can reverse its sign. r²SCAN has no unique form for spins that can tilt. On 60 random magnets with small cells, in the DFT code but with smearing, older PAW data and coarser k-meshes, the spin–orbit part in its multicollinear form, which we trust less, differed from the projected form's by a median of 21%, and had the other sign for 6. In the projected form, second variation came within 10% of self-consistent runs for 56 of the 58 of those that had both."}, "notes": ["The anisotropy is for 0 K, and includes the dipolar energy. We haven't tested the orbital moments against measurements.", "The remaining notes are on the crystal's structure and ground state.", "r²SCAN can give a metal moments that are too large, or that the real one lacks, and can choose the wrong order.", "r²SCAN's large moments on Cr made several metals' volumes over 5% too large in our tests."], "caution": "The crystal's structure or ground state is in some doubt; see the notes after the results.", "structure": {"cell": {"a": 4.171, "c": 5.541}, "sites": [["Cr", "2a", 0, 0, 0], ["Sb", "2c", "1/3", "2/3", 0.25]], "relaxed_in": "r²SCAN", "starting_structure": "a measured one from the Crystallography Open Database"}, "values": {"anisotropy_constant_MJ_per_m3": 1.82, "anisotropy_energy_meV_per_magnetic_atom": 0.48, "easy_axis": "c", "direction_is_clear_of_the_k_point_error": true, "orbital_moments_μB": {"spins along c": {"Cr": 0.01}, "spins along a": {"Cr": 0.004}}}, "measured": ["The measured direction of the moments is along c, at 25 K, by polarised neutron diffraction, on a single crystal (Singh et al., arXiv:2511.16086, 2025).", "A measured direction is that of the real order, which may not be the calculated one, and can change with temperature."], "ground_state": {"method": "r²SCAN", "program": "dft", "energy_above_hull_meV_per_atom": 0, "magnetic_order": "antiferromagnetic"}, "notes_on_the_results": {"notes": ["In the calculated order, spins are opposed in all of the Cr–Cr pairs at 2.77 Å. The real crystal's pattern can be another.", "Spin–orbit coupling is added to the collinear state by second variation. In r²SCAN the spin moments within atomic spheres are Cr ±3.23 μB.", "The easy axis is c. Spins at right angles to it, along a, cost 0.48 meV per magnetic atom more, so K = 1.82 MJ/m³, to within about 0.18 from the k-points and how they are summed.", "In meV per magnetic atom, the energy along a less that along c is made of +0.49 from spin–orbit coupling in second variation with smearing, +0.09 from removing the smearing and −0.11 from the dipolar fields between the atoms (without a sample's shape). Half the change in each element's spin–orbit energy is Cr +0.07, Sb +0.42. That splits what two elements cause together equally between them, and would add up to the first part if second order were exact.", "Orbital moments are means over a site's atoms, projected on orthogonalised (Löwdin) atomic orbitals, in second variation, and positive where parallel to the atom's spin.", "The dipolar part is summed over the spin density of the run without spin–orbit coupling. It leaves out each atom's field on itself, taking an atom to be all the points that lie nearest to it.", "In its projected form, r²SCAN sees the spin density only along the direction that is being tested, so a tilt of the spins away from that direction has no exchange field.", "The finest k-mesh has 15,309 points. The directions' energies are summed on it by tetrahedra, which have no smearing but converge more slowly with the k-mesh. The density, the spin and orbital moments and the elements' shares have a Gaussian smearing of 0.1 eV. The PAW data and the cutoff, of 528 eV, are the defaults of the DFT code.", "The remaining notes are on the crystal's structure and ground state.", "Its volume ends 5% larger than in the measured structure from which it began, which is beyond the usual error."]}, "run_times": {"this_property": ["r²SCAN single point (4 atoms, 567 k-points, spin-polarised): 16 s on 4 vCPUs (Intel Xeon).", "NumPy and SciPy, dipolar sum over the spin density: 2 s on 4 vCPUs (Intel Xeon).", "r²SCAN single point with force-theorem magnetic anisotropy, continued from the converged state, 2 runs (4 atoms, 567 k-points, spin-polarised): 1.9 min (4,536-point k-mesh for the non-self-consistent bands) and 3.8 min (15,309-point k-mesh for the non-self-consistent bands) on 4 vCPUs (Intel Xeon).", "Together these used 24 vCPU-minutes."]}}